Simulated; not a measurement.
{"formula": "CaGeO3", "space_group": "P-1", "property": "Seebeck coefficient against doping and temperature", "of": {"carriers": "electrons"}, "method": {"name": "Boltzmann equation at a constant relaxation time, on HSE06's bands with spin–orbit coupling, as our own script fitted them to its levels and r²SCAN's", "program": "The DFT code and BoltzTraP2 26.3.1"}, "notes": ["BoltzTraP2 interpolated the bands from 183 k-points that symmetry leaves distinct, and misses further points near the edges by about 2 meV.", "Each mass is that of one parabolic band with as many electrons and the same conductivity or Seebeck coefficient.", "The values without an axis are for grains of all orientations side by side. In so low a symmetry the axes are the conductivity's principal ones, which are found anew at each doping and temperature.", "While one sign of carrier conducts, the coefficient depends on how the relaxation time changes with energy, and not on its length. The second set of values has scattering in proportion to the density of states, which in doped crystals missed measurements by more, nearly always falling short, and sometimes had the wrong sign.", "The highest power factor is sought among the dopings of 10¹⁷ to 10²¹ per cm³ that give the coefficient the carriers' own sign, and leave the Fermi level within 0.5 eV of the gap.", "Doping only moves the Fermi level in the static crystal's bands, which is crude at 10²¹ per cm³. Phonon drag and polarons are left out, and whether the crystal can be so doped or so heated isn't calculated.", "The remaining notes are on the crystal's structure and ground state.", "A real form can lie above another if it is made at high pressure or temperature. DFT can also misrank two forms, as r²SCAN puts rutile above anatase, and hcp Co above bcc.", "The gap in r²SCAN is typically 20 to 30% too narrow, by our tests."], "caution": "Some of these results are doubtful; see the notes after them.", "values": {"net_doping_per_cm3": [1e+18, 1e+19, 1e+20, 1e+21], "seebeck_coefficient_microvolt_per_K": {"300 K": [-392, -202, -63, null], "600 K": [-482, -287, -116, null], "900 K": [-536, -340, -158, null]}, "seebeck_coefficient_with_scattering_by_density_of_states_microvolt_per_K": {"300 K": [-342, -160, -39, null], "600 K": [-433, -240, -79, null], "900 K": [-485, -289, -114, null]}, "seebeck_coefficient_by_axis_microvolt_per_K": {"best conducting": {"300 K": [-392, -202, -63, null], "600 K": [-482, -287, -116, null], "900 K": [-536, -340, -158, null]}, "second": {"300 K": [-392, -202, -63, null], "600 K": [-482, -287, -116, null], "900 K": [-536, -340, -158, null]}, "third": {"300 K": [-392, -202, -63, null], "600 K": [-482, -287, -116, null], "900 K": [-536, -340, -158, null]}}, "conductivity_over_relaxation_time_1e18_per_ohm_m_s": {"300 K": [0.061, 0.6, 5.8, null], "600 K": [0.059, 0.59, 5.6, null], "900 K": [0.057, 0.57, 5.5, null]}, "conductivity_over_relaxation_time_by_axis_1e18_per_ohm_m_s": {"best conducting": {"300 K": [0.062, 0.62, 5.9, null], "600 K": [0.06, 0.6, 5.8, null], "900 K": [0.058, 0.58, 5.6, null]}, "second": {"300 K": [0.061, 0.6, 5.7, null], "600 K": [0.059, 0.59, 5.6, null], "900 K": [0.057, 0.57, 5.5, null]}, "third": {"300 K": [0.06, 0.59, 5.7, null], "600 K": [0.058, 0.58, 5.5, null], "900 K": [0.056, 0.56, 5.4, null]}}, "fermi_level_above_the_conduction_band_bottom_eV": {"300 K": [-0.05, 0.02, 0.16, null], "600 K": [-0.16, -0.03, 0.15, null], "900 K": [-0.29, -0.1, 0.13, null]}, "conductivity_mass_in_electron_masses": {"300 K": [0.46, 0.47, 0.49, null], "600 K": [0.48, 0.48, 0.5, null], "900 K": [0.49, 0.5, 0.51, null]}, "seebeck_mass_in_electron_masses": {"300 K": [0.45, 0.45, 0.46, null], "600 K": [0.46, 0.46, 0.47, null], "900 K": [0.46, 0.46, 0.47, null]}, "highest_power_factor_over_relaxation_time_1e10_W_per_m_K2_s": {"300 K": 2.8, "600 K": 7.7, "900 K": 14}, "doping_at_that_power_factor_per_cm3": {"300 K": 3e+19, "600 K": 7e+19, "900 K": 1e+20}, "seebeck_coefficient_at_that_power_factor_microvolt_per_K": {"300 K": -131, "600 K": -135, "900 K": -132}, "gap_of_these_bands_eV": 5.42}, "structure": {"cell": {"a": 7.301, "b": 7.543, "c": 8.135, "alpha": 103.48, "beta": 94.69, "gamma": 90.11}, "sites": [["Ca", "2i", 0.0305, 0.2536, 0.0124], ["Ca", "2i", 0.2586, 0.9268, 0.7078], ["Ca", "2i", 0.2613, 0.426, 0.7084], ["Ge", "2i", 0.2221, 0.5558, 0.3223], ["Ge", "2i", 0.2251, 0.1063, 0.3184], ["Ge", "2i", 0.4466, 0.7738, 0.0945], ["O", "2i", 0.026, 0.5735, 0.192], ["O", "2i", 0.0278, 0.0239, 0.1883], ["O", "2i", 0.2252, 0.6373, 0.538], ["O", "2i", 0.2304, 0.1267, 0.5321], ["O", "2i", 0.2594, 0.3197, 0.2707], ["O", "2i", 0.2892, 0.7257, 0.9194], ["O", "2i", 0.3165, 0.2292, 0.904], ["O", "2i", 0.4186, 0.6296, 0.2387], ["O", "2i", 0.421, 0.9969, 0.2261]], "relaxed_in": "r²SCAN", "starting_structure": "a measured one from the Crystallography Open Database"}, "ground_state": {"method": "r²SCAN", "program": "dft", "energy_above_hull_meV_per_atom": 12, "magnetic_order": "none"}, "notes_on_the_results": {"notes": ["The bands are r²SCAN's, corrected by a fit to HSE06's own levels at 37 k-points. Near the edges the fit misses a point that is left out of it by about 3 meV, on average.", "The bands have a gap of 5.42 eV, against a gap of 4.28 eV in r²SCAN with spin–orbit coupling.", "Within 0.3 eV of their bottom, the conduction bands have minima at Γ (one valley).", "A null Seebeck coefficient at one doping is where the Fermi level would lie over 0.5 eV beyond the gap, which wasn't calculated.", "The remaining notes are on the crystal's structure and ground state.", "The crystal lies 12 meV per atom above another structure of this formula, one from the Materials Project in space group I4_1/a."], "on_the_method": {"known_error": "In our only tests with gaps over 1 eV in r²SCAN, on three oxides and TiCoSb, whose gaps reach 2.2 eV, it fell short of all 14 measured coefficients, typically by a third."}}, "run_times": {"this_property": ["r²SCAN+SOC single point with band energies, 5 runs (30 atoms, 24 k-points): from 27 s (bands at 7 k-points) to 93 s (bands at 62 k-points) on 16 vCPUs (AMD EPYC), summing to 6.3 min.", "Gaussian-process model of a hybrid's correction to the bands, 3 runs: 1 to 2 s each on 4 vCPUs (Intel Xeon), summing to 5 s.", "HSE06+SOC single point with band energies, 5 runs (30 atoms, 12 k-points, bands at 6 k-points, light settings): 2.4 to 3.0 min each on 32 vCPUs, summing to 13 min.", "BoltzTraP2, band interpolation and Boltzmann transport (30 atoms, 27 bands, 183 irreducible k-points): 7 s on 4 vCPUs (Intel Xeon).", "BoltzTraP2, band interpolation and search for valleys (30 atoms, 27 bands, 183 irreducible k-points): 3 s on 4 vCPUs (Intel Xeon).", "Together these used 8.8 vCPU-hours."]}}